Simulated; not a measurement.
{"film": "Ir", "face": "Ir(211)", "precursor": "Ir(acac)(CO)2", "co_reactants": ["O2", "H2"], "abbreviations": {"Hacac": "acetylacetone (enol), C5H8O2", "acac": "acetylacetonate, C5H7O2"}, "about": "A calculated cycle of thermal atomic layer deposition (ALD), in growth on one face of the film itself, so it says nothing of nucleation on another material. Its values are calculated, and use a measurement only where they say so. The precursor and the process may never have been tried, and volatility wasn't calculated. * marks an adsorbed species, (g) a gas and (s) a solid. Formulas show which atoms are joined, and no multiple bonds.", "caveat": "In rev-vdW-DF2's tests of this slab with Cl, CO and an adatom, a finer k-mesh than the energies' moved an energy of adsorption by up to 0.008 eV (0.4%), a wider cell (where the site was the same) by 0.009 eV (0.5%), and more held layers by 0.02 eV (1.2%), where the percentages are of those energies' mean size.", "series": ["Thermal ALD on Ir(211) with O2 and then H2, in which the metal's precursor changes", "Thermal ALD on Ir(211) from Ir(acac)(CO)2, in which the co-reactant changes", "Thermal ALD from Ir(acac)(CO)2 and O2 and then H2, in which the film or its face changes"], "conditions": "Ir(acac)(CO)2 at 10 Pa for 2 s, then O2 at 100 Pa for 10 s, then H2 at 100 Pa for 10 s, each followed by 5 s in vacuum.", "method": {"slab": "The slab was cut from the crystal at rev-vdW-DF2's lattice (a = 3.859 Å), and is 8.5 Å thick, with its lowest 50% of atoms held. It has (111) terraces three atoms wide, between (100) steps.", "dft": "Plane-wave PAW DFT in our DFT code. Each adsorbed fragment and each step was calculated alone on a slab about 11 to 14 Å wide. Learned potentials proposed poses and paths, and rev-vdW-DF2 gave the structures and the adsorbates' harmonic vibrations. r²SCAN+rVV10, optB88-vdW and RPBE are single points on those. optB88-vdW is close kin to rev-vdW-DF2, so their agreement shows little. RPBE has no dispersion, and can leave a molecule unbound on those structures, which acts as a false barrier to its landing, so its kinetics means little for bulky precursors.", "network": "The steps were listed by rule: the loss of each ligand, the scissions of small fragments, chosen transfers of H and of ligands, and the ways to volatile products. A step outside that list may be faster. A metal complex or silane that any of our cycles doses is taken only in the pose in which it lands, even where a step makes it on the face. Some have a form that is lower by 0.2 to about 2 eV, so such a step can be far too slow. A larger ligand breaks down only by the one or two routes that a rough search with the learned potential PET-MAD found easiest, and takes H in one order. That choice matters: for one Ru precursor, adding other cycles' carbon fragments cut the growth 7 to 600 times, and the precursor's own deposition thousands of times.", "rates": "Harmonic transition-state theory, on the adsorbates' own modes less a saddle's lowest, with those under 50 cm⁻¹ raised to that, and ideal gases with their full entropy. There's no tunnelling, and equivalent paths count once. Diffusion and a molecule's landing in its adsorbed state are assumed to have no barrier. An atom joins or leaves a solid, with no barrier, as a bare adatom. On a flat face a lone one usually lies well above the solid, so the last ligand may leave more easily at a real step or island. A metal atom can also do so with one of the face's O, as at a kink, and in a further run with one halogen. Either can give etching, which may or may not be real. Where DFT's layers of a compound film's own elements, or of Al or Zn, gather into islands, atoms also pass straight between those and the solids, which can speed etching as well as growth, though a step's values are a lone adatom's. Other atoms first have to leave theirs.", "simulation": "Our own mean-field rate equations, with 15 sites a nm² and nothing fitted to measurements, ran from the clean face for up to 100 cycles. Residues can go on building up for thousands, so even a growth that isn't marked as still changing may later fall, or stop. By-products never return, one with a metal, Si or B but no C or H leaves no faster than its vapour pressure in that functional allows (where it isn't also a reactant, and the calculated solids and 100 Pa of O2 can make it up; RPBE's is often many powers of ten above the others', and can give false etching), and the face keeps its structure. In a cycle, residues stay on top and block the face, and a solid that their chemical potentials favour is only noted. The precursor was also run by itself, on the steps that all its cycles on this face share, and once more with its metal's carbides, nitrides, oxides and phosphides free to grow and one atomic layer of the film within reach. Any carbon of its own can also become graphite, with no barrier, in a third such run, and in no other. In those three its own O, and its N except on a nitride, are crowded as its other fragments are. No other solid has a surface of its own, so the model can miss the growth of an oxide that ends a real window. The cycles ended sooner only where they repeated exactly, or were very slow to integrate. Any others are marked as still changing if their deposit varied by over 5% plus 0.005 atoms a nm² in the last 30, unless they swing. A swing's mean can depend on the time steps. Bare foreign adatoms that are under 1e-20 a site name no solid, unless the face also holds islands of them, or bare carbon chains.", "crowding": "A fragment's binding weakens as in DFT's layers of it, or of one with the same two or more atoms other than H, and steeply beyond the densest, which a small cell can make too sharp for a large ligand. Any other, and NH3, is raised by the layer's spreading pressure times its van der Waals footprint, and if it's volatile by at most its binding. Any attraction in DFT's layers is left out, unless single atoms gather into islands. A gas with a calculated vapour pressure counts as volatile above 1e-4 Pa, a sharp switch that can itself start or stop the growth. Only this cycle's own layers lend their curves, so another cycle on this face may crowd the same fragment differently. A molecule that may lie on top of the layer takes almost no room, so one that evaporates slowly can pile up past a layer. A metal complex's saddle is raised as its reactants are, and any other by the mean of its two sides. There are no hydrogen bonds between unlike species, so NH3 and H2O are hindered too much. In 5678 of our rev-vdW-DF2 calculations of a fragment or a saddle in a layer of another, made after this rule was chosen, the mean rise was 0.52 eV, and 0.80 eV by this rule, whose mean error was 0.50 eV (77% of the rises' mean size). 40% of those layers were of O, CO, Cl or F, and 75% on pure metals. A full layer can jam, since a step's products need their whole size in it, which can give a false lack of growth. Growth can be very sensitive to those sizes: making one residue 7% smaller cut one cycle's a hundredfold, and giving fragments that differ only in H their own sizes, in place of one, moved some onsets by over 200 K, in several functionals alike. The model also assumes that H crowds only H, that bare metal atoms crowd only each other, that a co-reactant's own O, N, halogen, Si, B, Al or Zn species crowd only each other (but for O beside a halide or oxide precursor), and that all the rest crowd each other. In DFT's layers those groups do crowd each other. The assumption stands in for a real layer's defects and for reactions on top of it, so the groups' amounts can add up to more than a real face holds. One further run has a single group. Where a layer was calculated in two cells, and its lone fragment binds more strongly in the wider one than in the narrower, that gain is left out, as is any smaller repulsion."}, "checks_against_measurements": ["This model missed our pass mark against published processes (70% of each outcome right, and temperatures within 50 K, better than guessing their median and 75% in order). So did an earlier version, whose cases guided its changes. It ran at its own doses, on flat faces, and is fitted to no case, but wasn't built blind to any. Growth counted, self-limited or not, at any temperature that the paper tried, unless one foreign solid stayed favoured. The figures are rev-vdW-DF2's. Its new cases are too few for a pass. Of 6 processes that grew the metal, it grew it in 3, but all of those are just old cases with one more dose. In 6 that grew an oxide or a nitride, it grew no metal, but nothing else either. For 7 precursors, its temperatures of decomposition were a mean 219 K from the published ones (42% of the absolute temperature; +162 K with its sign), or 120 K (23%; +40 K) if their carbon can become graphite, against 85 K for guessing their median. Many of the published ones are only upper bounds, and one is disputed. On the old cases, which are no test of the changes, it grew the metal in 19 of the 24 that did (RPBE in 4, and rev-vdW-DF2 in 2 if every adsorbate crowds every other), and wrongly in 3 of the 11 that didn't. It was off by 78 K (16%; +58 K) in 18 lowest reported temperatures of growth, against 47 K for guessing, and by 267 K (50%; +255 K) in 8 of decomposition, or 126 K (24%; +37 K) with graphite, against 86 K. Temperatures outside 50 to 650 °C count as those ends, and without graphite 9 of the 15 precursors didn't decompose below 650 °C. Most of the processes that grew the metal burn the ligands of Ru, Rh or Ir, and none confirms the model's growth from a chloride, or of a silicide or an aluminide.", "Against the tabulated enthalpies of 26 whole reactions of 12 precursors (halides, carbonyls and RuO₄), for each molecule of precursor, the mean absolute error was 1.57 eV (47% of the mean size) in rev-vdW-DF2, 1.59 (47%) in r²SCAN+rVV10, 1.94 (57%) in optB88-vdW and 1.76 (52%) in RPBE. Every one was too far uphill in every method, so the methods' spread doesn't show this error. VASP repeated three of them in all but RPBE, and was a further 0.05 to 0.36 eV uphill (2% to 13% of the error). In rev-vdW-DF2, 93 differences between them of over 0.3 eV (5.1 on average) were 15% off, and 95% had the right sign. So rev-vdW-DF2 missed our pass mark (0.5 eV and 15%). For 3 that burn two precursors' ligands, the mean absolute error was 5.53 eV (8.9% of the mean size) in rev-vdW-DF2, 4.46 (7.1%) in r²SCAN+rVV10, 5.67 (9.1%) in optB88-vdW and 4.88 (7.8%) in RPBE. So rev-vdW-DF2 missed our pass mark (the same).", "Against 15 barriers of small molecules on Ru, Rh, Ir and NiAl, derived from measurements (three are those of functionals that match molecular beams, one of them RPBE), the mean absolute error was 0.41 eV (46% of the mean size) in rev-vdW-DF2, 0.50 (55%) in r²SCAN+rVV10, 0.35 (39%) in optB88-vdW and 0.16 (18%) in RPBE. On average rev-vdW-DF2 put the 7 from the gas 0.56 eV (77%) too low, the 5 splittings on the surface 0.29 eV (31%) too low and the 3 recombinations 0.28 eV (22%) too high. In rev-vdW-DF2, 29 differences between them of over 0.2 eV (0.87 on average) were 58% off, and 86% had the right sign. So rev-vdW-DF2 missed our pass mark (0.2 eV and 25%, with differences under 50% off and 85% right in sign). RPBE met it. Trends between faces are barely tested. No measured case had a halogen, a precursor or a large ligand, or was on Mo or a silicide.", "Against 9 binding energies of H, O and small molecules on Ru, Rh and Ir, derived from measurements, the mean absolute error was 0.33 eV (29% of the mean size) in rev-vdW-DF2, 0.49 (43%) in r²SCAN+rVV10, 0.33 (29%) in optB88-vdW and 0.29 (25%) in RPBE. In rev-vdW-DF2, all of them were too strong. RPBE's error is mostly that of NH₃ and two alkanes, which it binds too weakly or not at all. In rev-vdW-DF2, 7 differences between them of over 0.2 eV (0.61 on average) were 25% off, and 100% had the right sign. So rev-vdW-DF2 missed our pass mark (0.2 eV and 25%, with differences under 50% off and 85% right in sign). Trends between faces are barely tested. No measured case had a halogen, a precursor or a large ligand, or was on Mo or a compound."], "this_network": {"fragments": 71, "steps": {"with a saddle": 132, "with no saddle on their lowest proposed path": 2, "with an estimated top": 2}, "layers": 11}, "how_steps_are_given": "Each functional's list is the reaction energy and the barrier (electronic, in eV), and log10 of the rate constant per second at 200, 300 and 400 °C. All are for the bare face, and count from reactants that lie apart, so crowding changes them. A rate is the constant times each reactant's coverage, and a landing's is for one site at its dose's pressure. The bonds and the prefactor are rev-vdW-DF2's, and the prefactor goes with the electronic barrier at 300 °C. The lists of fastest steps rank only scissions, chosen transfers and desorption, and not additions or most other reverse steps, which may be faster.", "cycle": {"simulation": "rev-vdW-DF2's at 275 °C", "outcome": "self-limited growth", "its last cycle's balance for each Ir atom, to two figures, without traces but with side reactions, which an endless supply of gas can make huge": "Ir(acac)(CO)2(g) + 0.44 H2(g) + 4.6 O2(g) → Ir(s) + 0.15 CH3CHO(g) + 0.084 CH2CO(g) + 2.9 CO2(g) + 0.05 C2H2(g) + 3.5 CO(g) + 3.5 H2O(g)", "route": "One closed route along that cycle's net flows, for one unit of Ir. Others run beside it, so its net reaction needn't be the balance. On balance this route takes up no H2.", "net": {"reaction": "Ir(acac)(CO)2(g) + 19/4 O2(g) → Ir(s) + 3 CO2(g) + 4 CO(g) + 7/2 H2O(g)", "electronic energy, and free energy at 200, 300 and 400 °C with each gas at 1 bar, in eV": {"rev-vdW-DF2": [-15.82, -19.28, -19.96, -20.63], "r²SCAN+rVV10": [-15.35, -18.8, -19.48, -20.16], "optB88-vdW": [-15.83, -19.28, -19.96, -20.64], "RPBE": [-15.87, -19.33, -20.01, -20.68]}, "agreement": "The functionals agree on the sign at 300 °C, where they differ by up to 0.53 eV, or 3% of its mean size.", "by_other_methods": {"about": "Enthalpy at 298 K, partly from measurement. The gases and the solid's free atoms are in each method, in Gaussians, with rev-vdW-DF2's vibrations. The atoms condense by their elements' measured enthalpies of sublimation (CRC Handbook, 2000), and a compound forms from its elements in rev-vdW-DF2. It has no spin–orbit coupling, whose lowering of a heavy atom would put deposition further downhill. No rate or simulation uses it. Against the tabulated enthalpies of 12 reductions of gaseous halides and oxides by H₂, the mean absolute error was 0.46 eV (20% of the mean size) in ωB97M-V, 0.55 (23%) in ωB97M(2) and 0.35 (15%) in CCSD(T). So ωB97M-V missed our pass mark (0.5 eV and 15%). On the 26 reactions by which the slabs' methods were checked, the mean absolute error was 0.72 eV (21% of the mean size) in ωB97M-V, 0.85 (25%) in ωB97M(2) and 0.32 (9.4%) in CCSD(T). On the 3 that burn ligands, the mean absolute error was 1.68 eV (2.7% of the mean size) in ωB97M-V, 1.68 (2.7%) in ωB97M(2) and 0.32 (2.1%) in CCSD(T) (on the 1 that gave a value). No scored case had Rh or Ir.", "enthalpy_at_25_°C_eV": {"CCSD(T)": -18.55, "ωB97M-V": -18.27, "ωB97M(2)": -17.64}}}, "doses": [{"dose": "Ir(acac)(CO)2", "sum": "Ir(acac)(CO)2(g) → Ir(s) + 4 CO(g) + 7/2 H2(g) + 3/2 C2*", "steps": [{"step": "Ir(acac)(CO)2(g) → Ir(acac)(CO)2*", "rev-vdW-DF2": [-4.36, 0.0, 3.6, 3.6, 3.6], "r²SCAN+rVV10": [-5.1, 0.0, 3.6, 3.6, 3.6], "optB88-vdW": [-4.24, 0.0, 3.6, 3.6, 3.6], "RPBE": [-1.97, 0.0, 3.6, 3.6, 3.6]}, {"step": "Ir(acac)(CO)2* → Ir(CO)2* + acac*", "rev-vdW-DF2": [-0.71, 0.06, 12.4, 12.5, 12.5], "r²SCAN+rVV10": [-0.69, 0.1, 11.9, 12.1, 12.2], "optB88-vdW": [-0.63, 0.04, 12.6, 12.7, 12.7], "RPBE": [-1.01, 0.0, 13.0, 13.1, 13.1], "bonds_at_the_saddle": "Ir–O 2.85 Å", "log10_prefactor": 13.0}, {"step": "acac* → CH3C(CH)O* + CH3CO*", "rev-vdW-DF2": [-0.55, 0.65, 6.5, 7.7, 8.5], "r²SCAN+rVV10": [-0.6, 0.68, 6.2, 7.4, 8.3], "optB88-vdW": [-0.56, 0.64, 6.7, 7.8, 8.6], "RPBE": [-0.72, 0.66, 6.5, 7.6, 8.5], "bonds_at_the_saddle": "C–C 2.10 Å", "log10_prefactor": 13.4}, {"step": "CH3C(CH)O* → CH3CO* + CH*", "rev-vdW-DF2": [-0.5, 1.0, 2.5, 4.3, 5.5], "r²SCAN+rVV10": [-0.59, 1.05, 2.0, 3.9, 5.2], "optB88-vdW": [-0.44, 1.09, 1.6, 3.5, 4.9], "RPBE": [-0.51, 1.11, 1.4, 3.4, 4.7], "bonds_at_the_saddle": "C–C 1.78 Å", "log10_prefactor": 13.1}, {"step": "Ir(CO)2* → Ir(CO)* + CO*", "rev-vdW-DF2": [-0.34, 0.08, 12.1, 12.2, 12.3], "r²SCAN+rVV10": [-0.41, 0.05, 12.3, 12.4, 12.5], "optB88-vdW": [-0.35, 0.06, 12.2, 12.3, 12.4], "RPBE": [-0.48, 0.05, 12.4, 12.5, 12.5], "bonds_at_the_saddle": "Ir–C 2.37 Å", "log10_prefactor": 12.9}, {"step": "CH3CO* → CH2CO* + H*", "times": "2", "rev-vdW-DF2": [0.04, 1.0, 3.5, 5.1, 6.2], "r²SCAN+rVV10": [0.0, 0.93, 4.3, 5.7, 6.8], "optB88-vdW": [0.1, 1.11, 2.3, 4.1, 5.4], "RPBE": [0.13, 1.13, 2.2, 4.0, 5.3], "bonds_at_the_saddle": "C–H 1.49 Å", "log10_prefactor": 13.9}, {"step": "CH2CO* → CO* + CH2*", "times": "2", "rev-vdW-DF2": [-1.27, 0.03, 12.3, 12.3, 12.3], "r²SCAN+rVV10": [-1.44, 0.0, 12.6, 12.6, 12.6], "optB88-vdW": [-1.28, 0.05, 12.1, 12.2, 12.2], "RPBE": [-1.38, 0.02, 12.4, 12.4, 12.4], "bonds_at_the_saddle": "C–C 1.54 Å", "log10_prefactor": 12.6}, {"step": "Ir(CO)* → Ir* + CO*", "rev-vdW-DF2": [-0.03, 0.45, 8.0, 8.8, 9.3], "r²SCAN+rVV10": [-0.07, 0.46, 7.9, 8.7, 9.3], "optB88-vdW": [-0.03, 0.46, 7.8, 8.6, 9.2], "RPBE": [-0.01, 0.52, 7.1, 8.1, 8.8], "bonds_at_the_saddle": "Ir–C 2.41 Å", "log10_prefactor": 12.7}, {"step": "CO* → CO(g)", "times": "4", "rev-vdW-DF2": [2.45, 2.45, -9.7, -5.3, -2.3], "r²SCAN+rVV10": [2.71, 2.71, -12.5, -7.6, -4.2], "optB88-vdW": [2.4, 2.4, -9.1, -4.8, -1.9], "RPBE": [2.14, 2.14, -6.4, -2.6, 0.1], "log10_prefactor": 16.2}, {"step": "CH2* → CH* + H*", "times": "2", "rev-vdW-DF2": [-0.4, 0.49, 8.3, 9.0, 9.6], "r²SCAN+rVV10": [-0.51, 0.47, 8.5, 9.3, 9.8], "optB88-vdW": [-0.3, 0.57, 7.5, 8.4, 9.0], "RPBE": [-0.27, 0.56, 7.5, 8.4, 9.1], "bonds_at_the_saddle": "C–H 1.22 Å", "log10_prefactor": 13.4}, {"step": "CH* → C* + H*", "times": "3/2", "rev-vdW-DF2": [0.05, 0.94, 4.4, 6.0, 7.1], "r²SCAN+rVV10": [-0.08, 0.89, 4.9, 6.4, 7.4], "optB88-vdW": [0.09, 0.99, 3.9, 5.5, 6.7], "RPBE": [0.12, 0.99, 3.9, 5.5, 6.7], "bonds_at_the_saddle": "C–H 1.51 Å", "log10_prefactor": 14.2}, {"step": "CH* + C* → CHC*", "times": "3/2", "rev-vdW-DF2": [-0.23, 1.12, 1.4, 3.5, 4.9], "r²SCAN+rVV10": [-0.16, 1.18, 0.8, 3.0, 4.5], "optB88-vdW": [-0.19, 1.12, 1.4, 3.4, 4.9], "RPBE": [-0.15, 1.17, 0.9, 3.0, 4.5], "bonds_at_the_saddle": "C–C 2.28 Å", "log10_prefactor": 13.3}, {"step": "CHC* → C2* + H*", "times": "3/2", "rev-vdW-DF2": [0.2, 1.07, 3.0, 4.9, 6.1], "r²SCAN+rVV10": [0.09, 1.04, 3.3, 5.1, 6.3], "optB88-vdW": [0.26, 1.13, 2.4, 4.3, 5.7], "RPBE": [0.26, 1.14, 2.4, 4.3, 5.6], "bonds_at_the_saddle": "C–H 1.53 Å", "log10_prefactor": 14.3}, {"step": "2 H* → H2*, with no saddle by assumption", "times": "7/2", "note": "Many starts of H2* fell apart as they relaxed on the learned potential PET-MAD, so the simulation lets it split and rejoin with no saddle, beside any path that has one. DFT didn't test that.", "reaction_energy_eV": {"rev-vdW-DF2": 1.48, "r²SCAN+rVV10": 1.76, "optB88-vdW": 1.35, "RPBE": 1.31}}, {"step": "H2* → H2(g)", "times": "7/2", "rev-vdW-DF2": [0.06, 0.06, 11.6, 11.6, 11.5], "r²SCAN+rVV10": [0.07, 0.07, 11.5, 11.5, 11.4], "optB88-vdW": [0.07, 0.07, 11.4, 11.4, 11.4], "RPBE": [-0.02, 0.0, 12.4, 12.2, 12.1], "log10_prefactor": 12.1}, {"step": "Ir* → Ir(s)", "reaction_energy_eV": {"rev-vdW-DF2": -0.52, "r²SCAN+rVV10": -0.51, "optB88-vdW": -0.49, "RPBE": -0.47}}]}, {"dose": "O2", "sum": "7/6 Ir(s) + 19/4 O2(g) + 3/2 C2* → 7/6 IrO3* + 3 CO2(g)", "steps": [{"step": "O2(g) → O2*", "times": "19/4", "rev-vdW-DF2": [-2.56, 0.0, 5.2, 5.1, 5.1], "r²SCAN+rVV10": [-2.52, 0.0, 5.2, 5.1, 5.1], "optB88-vdW": [-2.58, 0.0, 5.2, 5.1, 5.1], "RPBE": [-1.97, 0.0, 5.2, 5.1, 5.1]}, {"step": "O2* → 2 O*", "times": "19/4", "rev-vdW-DF2": [-2.69, 0.01, 13.0, 13.0, 13.0], "r²SCAN+rVV10": [-2.9, 0.04, 12.7, 12.8, 12.8], "optB88-vdW": [-2.71, 0.0, 13.0, 13.1, 13.1], "RPBE": [-2.59, 0.0, 13.0, 13.1, 13.1], "bonds_at_the_saddle": "O–O 1.54 Å", "log10_prefactor": 13.1}, {"step": "C2* + O* → CCO*", "times": "3/2", "rev-vdW-DF2": [0.37, 2.06, -8.7, -4.8, -2.2], "r²SCAN+rVV10": [0.51, 2.23, -10.6, -6.4, -3.5], "optB88-vdW": [0.33, 2.04, -8.5, -4.7, -2.0], "RPBE": [0.2, 2.02, -8.3, -4.5, -1.9], "bonds_at_the_saddle": "C–O 2.04 Å", "log10_prefactor": 13.2}, {"step": "CCO* → CO* + C*", "times": "3/2", "rev-vdW-DF2": [-1.06, 0.35, 9.6, 10.2, 10.7], "r²SCAN+rVV10": [-1.23, 0.32, 9.9, 10.5, 10.9], "optB88-vdW": [-1.14, 0.31, 10.0, 10.6, 11.0], "RPBE": [-1.28, 0.14, 11.8, 12.0, 12.2], "bonds_at_the_saddle": "C–C 1.76 Å", "log10_prefactor": 13.3}, {"step": "C* + O* → CO*", "times": "3/2", "rev-vdW-DF2": [-0.77, 1.3, -0.9, 1.5, 3.2], "r²SCAN+rVV10": [-0.7, 1.4, -1.9, 0.7, 2.5], "optB88-vdW": [-0.83, 1.34, -1.3, 1.1, 2.9], "RPBE": [-1.08, 1.45, -2.5, 0.2, 2.1], "bonds_at_the_saddle": "C–O 1.97 Å", "log10_prefactor": 13.0}, {"step": "CO* + O* → CO2*", "times": "3", "rev-vdW-DF2": [1.27, 1.66, -5.4, -2.3, -0.1], "r²SCAN+rVV10": [1.4, 1.81, -7.0, -3.6, -1.3], "optB88-vdW": [1.28, 1.67, -5.5, -2.4, -0.2], "RPBE": [1.3, 1.84, -7.3, -3.9, -1.5], "bonds_at_the_saddle": "C–O 1.68 Å", "log10_prefactor": 12.3}, {"step": "CO2* → CO2(g)", "times": "3", "rev-vdW-DF2": [0.62, 0.62, 9.2, 10.3, 11.0], "r²SCAN+rVV10": [0.79, 0.79, 7.4, 8.8, 9.7], "optB88-vdW": [0.61, 0.61, 9.3, 10.3, 11.1], "RPBE": [0.07, 0.07, 13.0, 13.1, 13.1], "log10_prefactor": 15.7}, {"step": "Ir(s) + O* → IrO*, as at a kink, with no saddle by assumption", "times": "7/6", "reaction_energy_eV": {"rev-vdW-DF2": 0.42, "r²SCAN+rVV10": 0.43, "optB88-vdW": 0.41, "RPBE": 0.21}}, {"step": "IrO* + O* → IrO2*", "times": "7/6", "rev-vdW-DF2": [0.89, 1.26, -0.7, 1.7, 3.3], "r²SCAN+rVV10": [0.86, 1.35, -1.7, 0.8, 2.6], "optB88-vdW": [0.9, 1.25, -0.6, 1.7, 3.3], "RPBE": [1.19, 1.31, -1.2, 1.2, 2.9], "bonds_at_the_saddle": "Ir–O 2.44 Å", "log10_prefactor": 12.7}, {"step": "IrO2* + O* → IrO3*", "times": "7/6", "rev-vdW-DF2": [1.4, 1.76, -5.0, -1.8, 0.5], "r²SCAN+rVV10": [1.52, 1.95, -7.1, -3.5, -0.9], "optB88-vdW": [1.39, 1.74, -4.8, -1.6, 0.7], "RPBE": [1.37, 1.66, -4.0, -0.9, 1.2], "bonds_at_the_saddle": "Ir–O 2.78 Å", "log10_prefactor": 13.7}]}, {"dose": "H2", "sum": "7/6 IrO3* + 7/2 H2(g) → 7/6 Ir(s) + 7/2 H2O(g)", "steps": [{"step": "IrO3* → IrO2* + O*", "times": "7/6", "rev-vdW-DF2": [-1.4, 0.36, 9.1, 9.7, 10.2], "r²SCAN+rVV10": [-1.52, 0.43, 8.3, 9.1, 9.7], "optB88-vdW": [-1.39, 0.35, 9.1, 9.8, 10.3], "RPBE": [-1.37, 0.29, 9.8, 10.3, 10.7], "bonds_at_the_saddle": "Ir–O 2.78 Å", "log10_prefactor": 12.9}, {"step": "IrO2* → IrO* + O*", "times": "7/6", "rev-vdW-DF2": [-0.89, 0.36, 9.4, 10.1, 10.6], "r²SCAN+rVV10": [-0.86, 0.49, 8.0, 9.0, 9.6], "optB88-vdW": [-0.9, 0.35, 9.5, 10.2, 10.6], "RPBE": [-1.19, 0.12, 12.0, 12.2, 12.4], "bonds_at_the_saddle": "Ir–O 2.44 Å", "log10_prefactor": 13.3}, {"step": "H2(g) → H2*", "times": "7/2", "rev-vdW-DF2": [-0.06, 0.0, 5.8, 5.7, 5.7], "r²SCAN+rVV10": [-0.07, 0.0, 5.8, 5.7, 5.7], "optB88-vdW": [-0.07, 0.0, 5.8, 5.7, 5.7], "RPBE": [0.02, 0.02, 5.8, 5.7, 5.7]}, {"step": "H2* → 2 H*, with no saddle by assumption", "times": "7/2", "note": "Many starts of H2* fell apart as they relaxed on the learned potential PET-MAD, so the simulation lets it split and rejoin with no saddle, beside any path that has one. DFT didn't test that.", "reaction_energy_eV": {"rev-vdW-DF2": -1.48, "r²SCAN+rVV10": -1.76, "optB88-vdW": -1.35, "RPBE": -1.31}}, {"step": "IrO* → Ir(s) + O*, as at a kink, with no saddle by assumption", "times": "7/6", "reaction_energy_eV": {"rev-vdW-DF2": -0.42, "r²SCAN+rVV10": -0.43, "optB88-vdW": -0.41, "RPBE": -0.21}}, {"step": "H* + O* → OH*", "times": "7", "rev-vdW-DF2": [0.29, 1.23, 0.3, 2.6, 4.1], "r²SCAN+rVV10": [0.32, 1.3, -0.4, 2.0, 3.6], "optB88-vdW": [0.26, 1.27, 0.0, 2.3, 3.9], "RPBE": [0.27, 1.34, -0.8, 1.7, 3.4], "bonds_at_the_saddle": "O–H 1.39 Å", "log10_prefactor": 13.4}, {"step": "2 OH* → H2O* + O*", "times": "7/2", "rev-vdW-DF2": [0.44, 0.77, 5.8, 7.1, 7.9], "r²SCAN+rVV10": [0.52, 0.92, 4.2, 5.7, 6.8], "optB88-vdW": [0.45, 0.79, 5.6, 6.9, 7.8], "RPBE": [0.38, 0.66, 7.0, 8.0, 8.7], "bonds_at_the_saddle": "O–H 1.16 Å, H–O 1.27 Å", "log10_prefactor": 13.8}, {"step": "H2O* → H2O(g)", "times": "7/2", "rev-vdW-DF2": [0.72, 0.72, 7.8, 9.0, 9.7], "r²SCAN+rVV10": [0.9, 0.9, 5.9, 7.4, 8.4], "optB88-vdW": [0.71, 0.71, 8.0, 9.1, 9.8], "RPBE": [0.29, 0.29, 12.4, 12.8, 13.0], "log10_prefactor": 15.3}]}]}, "competing_reactions": {"fastest_steps_of_each_reactant_and_ligand": {"Ir(acac)(CO)2*": [{"step": "Ir(acac)(CO)2* → Ir(acac)(CO)* + CO*", "rev-vdW-DF2": [-0.58, 0.02, 12.5, 12.6, 12.6], "r²SCAN+rVV10": [-0.63, 0.0, 12.7, 12.7, 12.7], "optB88-vdW": [-0.56, 0.01, 12.7, 12.7, 12.7], "RPBE": [-0.76, 0.0, 12.9, 12.9, 12.9], "bonds_at_the_saddle": "Ir–C 2.34 Å", "log10_prefactor": 12.7}, {"step": "Ir(acac)(CO)2* → Ir(CO)2* + acac*", "values": "as above"}, {"step": "Ir(acac)(CO)2* → Ir(CH3C(O)CC(CH3)O)(CO)2* + H*", "rev-vdW-DF2": [-0.46, 1.04, 4.2, 5.9, 7.1], "r²SCAN+rVV10": [-0.48, 1.1, 3.5, 5.3, 6.6], "optB88-vdW": [-0.38, 1.12, 3.3, 5.2, 6.5], "RPBE": [-0.58, 0.93, 5.3, 6.8, 7.9], "bonds_at_the_saddle": "C–H 1.52 Å", "log10_prefactor": 15.0}, {"step": "Ir(acac)(CO)2* → Ir(acac)(CO)2(g)", "rev-vdW-DF2": [4.36, 4.36, -28.1, -20.1, -14.4], "r²SCAN+rVV10": [5.1, 5.1, -36.0, -26.6, -20.0], "optB88-vdW": [4.24, 4.24, -26.9, -19.1, -13.6], "RPBE": [1.97, 1.97, -2.7, 0.9, 3.4], "log10_prefactor": 18.3}], "O2*": [{"step": "O2* → 2 O*", "values": "as above"}, {"step": "O2* → O2(g)", "rev-vdW-DF2": [2.56, 2.56, -10.3, -5.6, -2.4], "r²SCAN+rVV10": [2.52, 2.52, -9.8, -5.3, -2.1], "optB88-vdW": [2.58, 2.58, -10.4, -5.7, -2.5], "RPBE": [1.97, 1.97, -4.0, -0.4, 2.0], "log10_prefactor": 16.9}], "H2*": [{"step": "H2* → H2(g)", "values": "as above"}, {"step": "H2* → 2 H*", "rev-vdW-DF2": [-1.48, 0.1, 10.3, 10.5, 10.6], "r²SCAN+rVV10": [-1.76, 0.04, 11.0, 11.0, 11.1], "optB88-vdW": [-1.35, 0.12, 10.1, 10.3, 10.5], "RPBE": [-1.31, 0.23, 9.0, 9.4, 9.6], "bonds_at_the_saddle": "H–H 0.77 Å", "log10_prefactor": 11.4}], "acac*": [{"step": "acac* → CH3C(O)CC(CH3)O* + H*", "rev-vdW-DF2": [-0.38, 0.55, 8.3, 9.2, 9.8], "r²SCAN+rVV10": [-0.44, 0.57, 8.1, 9.0, 9.7], "optB88-vdW": [-0.37, 0.57, 8.2, 9.1, 9.7], "RPBE": [-0.48, 0.51, 8.8, 9.6, 10.1], "bonds_at_the_saddle": "C–H 1.49 Å", "log10_prefactor": 14.1}, {"step": "acac* → CH3C(CH)O* + CH3CO*", "values": "as above"}, {"step": "acac* + O* → CH3C(O)CC(CH3)O* + OH*", "rev-vdW-DF2": [-0.09, 1.92, -6.7, -3.3, -0.9], "r²SCAN+rVV10": [-0.12, 2.01, -7.7, -4.1, -1.6], "optB88-vdW": [-0.11, 1.88, -6.3, -3.0, -0.6], "RPBE": [-0.2, 2.28, -10.5, -6.5, -3.6], "bonds_at_the_saddle": "C–H 1.32 Å, H–O 1.40 Å", "log10_prefactor": 13.6}], "CO*": [{"step": "CO* → CO(g)", "values": "as above"}, {"step": "CO* → C* + O*", "rev-vdW-DF2": [0.77, 2.07, -9.9, -6.1, -3.5], "r²SCAN+rVV10": [0.7, 2.1, -10.2, -6.4, -3.7], "optB88-vdW": [0.83, 2.17, -11.0, -7.0, -4.3], "RPBE": [1.08, 2.54, -14.8, -10.2, -7.0], "bonds_at_the_saddle": "C–O 1.97 Å", "log10_prefactor": 12.1}]}, "the_precursor_alone": {"about": "One dose and purge of the precursor on the clean face at 400 °C, in rev-vdW-DF2's simulation.", "gases_given_off_less_taken_up_per_nm2": {"CO(g)": 16, "H2(g)": 14, "Ir(acac)(CO)2(g)": -4.5, "CH2CO(g)": 1.8, "C2H2(g)": 0.34, "CH3CHO(g)": 0.13}, "left_on_each_nm2": {"C2*": 5.5}, "one_of_its_routes": "Ir(acac)(CO)2(g) → Ir(s) + 2 CH2CO(g) + 2 CO(g) + 3/2 H2(g) + 1/2 C2*", "steps": [{"step": "Ir(acac)(CO)2(g) → Ir(acac)(CO)2*", "values": "as above"}, {"step": "Ir(acac)(CO)2* → Ir(CO)2* + acac*", "values": "as above"}, {"step": "acac* → CH3C(CH)O* + CH3CO*", "values": "as above"}, {"step": "CH3C(CH)O* → CH3CO* + CH*", "values": "as above"}, {"step": "Ir(CO)2* → Ir(CO)* + CO*", "values": "as above"}, {"step": "CH3CO* → CH2CO* + H*", "times": "2", "values": "as above"}, {"step": "CH2CO* → CH2CO(g)", "times": "2", "rev-vdW-DF2": [2.22, 2.22, -6.1, -2.2, 0.6], "r²SCAN+rVV10": [2.44, 2.44, -8.5, -4.1, -1.1], "optB88-vdW": [2.17, 2.17, -5.6, -1.8, 0.9], "RPBE": [1.55, 1.55, 1.0, 3.7, 5.6], "log10_prefactor": 17.3}, {"step": "Ir(CO)* → Ir* + CO*", "values": "as above"}, {"step": "CO* → CO(g)", "times": "2", "values": "as above"}, {"step": "CH* → C* + H*", "times": "1/2", "values": "as above"}, {"step": "CH* + C* → CHC*", "times": "1/2", "values": "as above"}, {"step": "CHC* → C2* + H*", "times": "1/2", "values": "as above"}, {"step": "2 H* → H2*, with no saddle by assumption", "times": "3/2", "values": "as above"}, {"step": "H2* → H2(g)", "times": "3/2", "values": "as above"}, {"step": "Ir* → Ir(s)", "values": "as above"}]}, "by_thermodynamics": {"about": "Each reactant's most favourable overall reaction by itself or with the film, whatever its rate, among the calculated solids and this network's gases, by rev-vdW-DF2's free energy at 300 °C.", "Ir(acac)(CO)2": {"reaction": "Ir(acac)(CO)2(g) → Ir(s) + 13/4 C(s) + 2 CO2(g) + 7/4 CH4(g)", "electronic energy, and free energy at 200, 300 and 400 °C with each gas at 1 bar, in eV": {"rev-vdW-DF2": [-2.57, -4.21, -4.52, -4.82], "r²SCAN+rVV10": [-2.59, -4.23, -4.54, -4.84], "optB88-vdW": [-2.44, -4.08, -4.39, -4.69], "RPBE": [-2.17, -3.81, -4.12, -4.43]}, "agreement": "The functionals agree on the sign at 300 °C, where they differ by up to 0.42 eV, or 10% of its mean size."}, "O2": {"reaction": "Ir(s) + O2(g) → IrO2(s)", "electronic energy, and free energy at 200, 300 and 400 °C with each gas at 1 bar, in eV": {"rev-vdW-DF2": [-2.81, -1.81, -1.61, -1.41], "r²SCAN+rVV10": [-2.98, -1.98, -1.78, -1.58], "optB88-vdW": [-3.06, -2.06, -1.87, -1.67], "RPBE": [-1.8, -0.8, -0.61, -0.41]}, "agreement": "The functionals agree on the sign at 300 °C, where they differ by up to 1.26 eV, or 86% of its mean size."}, "H2": "none"}, "decomposition_in_the_gas": {"method": "Single points in Gaussian bases in our DFT code, on PBE0-D3(BJ) structures, for the single steps that a search with the learned potential OrbMol-v2 found likeliest. Saddles have transition-state theory's rates, and bonds that break without one a ceiling, from rejoining at every collision. The rates are for 10 Pa of the vapour in 100 Pa of N2, and are forward ones alone, so less is lost where the products rejoin. Surfaces, chains and routes of several steps aren't counted, and can be far faster. Against 5 measured rates of silanes' and aluminium alkyls' eliminations at high pressure, the rates were off by a mean factor of 18.1 in ωB97M-V, 19.8 in PBE0-D3(BJ) and 86.0 in r²SCAN-D4. As free-energy barriers, in ωB97M-V, 8 differences between them of over 0.2 eV (0.68 on average) were 29% off, and 100% had the right sign. So ωB97M-V missed our pass mark (tenfold, with differences under 50% off and 85% right in sign). No transition metal's rate was checked, nor the slowing at low pressure. These rates aren't in the simulation.", "Ir(acac)(CO)2": {"fastest_at_400_°C": "Ir(acac)(CO)2 → Ir(acac)(CO) + CO", "log10 of a ceiling on the calculated channels' forward rate per second at 200, 300 and 400 °C": {"ωB97M-V": [-11.7, -6.4, -2.7], "PBE0-D3(BJ)": [-14.8, -9.0, -5.0], "r²SCAN-D4": [-15.8, -9.8, -5.7], "ωB97M(2)": [-13.8, -8.1, -4.2], "CCSD(T)": [-12.9, -7.4, -3.6]}}, "O2": {"fastest_at_400_°C": "O2 → 2 O", "log10 of a ceiling on the calculated channels' forward rate per second at 200, 300 and 400 °C": {"ωB97M-V": [-48.3, -38.7, -32.0], "PBE0-D3(BJ)": [-49.1, -39.4, -32.5], "r²SCAN-D4": [-51.4, -41.2, -34.1], "ωB97M(2)": [-47.9, -38.4, -31.7], "CCSD(T)": [-45.8, -36.6, -30.2]}}, "H2": {"fastest_at_400_°C": "H2 → 2 H", "log10 of a ceiling on the calculated channels' forward rate per second at 200, 300 and 400 °C": {"ωB97M-V": [-39.8, -31.6, -25.8], "PBE0-D3(BJ)": [-38.0, -30.1, -24.5], "r²SCAN-D4": [-39.4, -31.3, -25.6], "ωB97M(2)": [-39.8, -31.6, -25.8], "CCSD(T)": [-40.2, -31.9, -26.1]}}}}, "simulated_growth": {"about": "Simulated every 25 °C. Growth is the metal's atoms a nm² in the last cycle, and counts from 0.15. It's unlimited, as in chemical vapour deposition, if it's over 30 or if a dose of the precursor by itself still deposits over a quarter as much after 200 to 1,900 s of it, on the shared steps, which lack any traps or routes that this cycle's add. That deposit may then still be changing, by tenfold or more. What one reactant deposits otherwise is named at about that share, and etching is a net loss of the metal. Such rates assume an endless supply of gas. Self-limited growth needn't be saturated, since the cycle may clear the residues that stop a reactant by itself. A window is where growth is self-limited, the metal's share of the deposit is within 9 at.% of the film's, the precursor doesn't go on depositing with its residues, and no foreign solid is named. One is named only if it's favoured at the end of every dose (in unlimited growth, of the precursor's), among the elements and the incomplete set of compounds, nearly all binary, that were calculated. The face also has to hold over one atom a nm² of each of its foreign elements, even if only in whole ligands, so a solid may be favoured within a window too. Of several, the one that gains most for each of its atoms is named, though another may be more stable. Where the cycles swing, and no solid passes that test in all of them, one that passes it in over half of them is named. All four functionals put every checked deposition from a halide, a carbonyl or RuO4 too far uphill, by about half of its enthalpy's mean size, so a lack of growth, or etching, may be false even where they agree.", "doubt": "In the model all sites are alike, and each fragment and top has the best place that was found, so on this face every site can act as the step's edge, and the terraces have no paths of their own. As the precursor lands, a ligand already lets go of much of its hold on the metal, so its binding includes that, and its first barriers aren't those of the whole molecule. Whether a search finds such a form is partly chance, and can make similar precursors' binding differ by over 2 eV. The precursor's carbon has no sink in the model's main runs, so any that stays shuts the face, and limits the growth by assumption. A lack of deposition by the precursor alone, or a window's upper end, is therefore no sign that it's stable. In the other limit, if its carbon can also become graphite with no barrier, which may be too easy, the precursor alone first goes on depositing at 200 °C in rev-vdW-DF2. Only bare C atoms and chains become graphite, so any other fragments can jam the face, and delay that by over 100 K. IrO2 or IrO3 leaves as fast as its vapour pressure in the model allows at 325 to 650 °C in rev-vdW-DF2; 500 to 650 °C in r²SCAN+rVV10; 325 to 650 °C in optB88-vdW. That rate is an upper bound, and the pressure can be several powers of ten off, so any etching, onset or end of growth there is unsure. Up to 400 °C the film is etched as IrO3 in only some functionals (400 °C in rev-vdW-DF2; 100 to 125 and 200 to 400 °C in RPBE), so that may be their error. At 100 °C that gas's vapour pressure is about 1e-16 Pa in rev-vdW-DF2, 1e-25 Pa in r²SCAN+rVV10, 1e-17 Pa in optB88-vdW and 1e3 Pa in RPBE.", "rev-vdW-DF2": {"outcomes": {"50 to 125 °C": "no growth of Ir, with solid C favoured", "150 to 375 °C": "self-limited growth", "400 to 650 °C": "etching"}, "°C": [100, 150, 200, 250, 300, 350, 400], "Ir in a cycle": [0.013, 0.23, 4.5, 4.2, 4.3, 4.3, -2.2], "Ir from the precursor alone, with no sink for its carbon": [0, 0, 0, 0.0083, 0, 0.0052, 0.01], "Ir from the precursor alone, if its residues can form solids, and its carbon graphite, with no barrier": [0, 0.021, 5.5, 8.6, 17, 120, 1000], "still_changing_in_the_last_cycle": "75 °C", "earlier_cycles_that_did_grow_where_the_last_doesn't,_if_ten_or_more": {"125 °C": 25}, "C left in broken ligands by its first dose": [11, 19, 18, 14, 11, 11, 11], "at_125_°C_where_the_cycles_give_no_growth": {"left_on_each_nm2": {"H*": 5.5, "CH3C(O)O*": 5.2, "CH3C(CH)O*": 0.83}, "most_limiting_step": "CH3C(O)O* → CH3CO* + O*, in the dose and purge of H2. Its barrier on the bare face is 1.27 eV. Made ten times faster both ways, it raises the growth a few cycles later from 0.019 to 0.24, the most of 24 tried that pile up no residue. Over the last 20 of 200 more cycles the mean growth is 0.23 with that haste, and 0.02 without."}}, "r²SCAN+rVV10": {"outcomes": {"50 to 100 °C": "no growth of Ir, with solid C favoured", "125 to 575 °C": "self-limited growth", "600 to 650 °C": "etching"}, "°C": [100, 150, 200, 250, 300, 350, 400], "Ir in a cycle": [0.039, 1.1, 4.1, 4.3, 4.3, 4.9, 5.8], "Ir from the precursor alone, with no sink for its carbon": [0.011, 0, 0, 0.0056, 0.016, 0.0093, 0.019], "Ir from the precursor alone, if its residues can form solids, and its carbon graphite, with no barrier": [0.012, 0, 0.024, 5.7, 9.2, 27, 180], "C left in broken ligands by its first dose": [9.6, 12, 19, 18, 14, 12, 13], "at_100_°C_where_the_cycles_give_no_growth": {"left_on_each_nm2": {"O2*": 9.3, "H*": 6.5, "CH3C(CH)O*": 3.8, "CO*": 2.7}, "most_limiting_step": "None was confirmed. Making CO* → CO(g) ten times faster both ways raises the growth a few cycles later from 0.039 to 0.074, the most of 21 tried that pile up no residue, but that gain fades. Over the last 20 of 200 more cycles the mean growth is 0.043 with that haste, and 0.042 without. No other step was followed so long."}}, "optB88-vdW": {"outcomes": {"50 to 150 °C": "no growth of Ir, with solid C favoured", "175 to 275 °C": "self-limited growth", "300 to 450 °C": "unlimited growth, with solid C favoured", "475 to 650 °C": "etching"}, "°C": [100, 150, 200, 250, 300, 350, 400], "Ir in a cycle": [0, 0.026, 3.2, 4.8, 6.9, 13, 30], "Ir from the precursor alone, with no sink for its carbon": [0, 0, 0.028, 0.29, 2.6, 8.1, 25], "Ir from the precursor alone, if its residues can form solids, and its carbon graphite, with no barrier": [0, 0, 0.03, 8.1, 15, 42, 290], "where_the_layer_swings_from_cycle_to_cycle_so_that_the_last_ones'_mean_is_given": "175 °C", "C left in broken ligands by its first dose": [12, 20, 19, 13, 12, 11, 11], "at_150_°C_where_the_cycles_give_no_growth": {"left_on_each_nm2": {"CH3C(CH)O*": 5.6, "H*": 5.1}, "most_limiting_step": "CH3C(CH)O* → CH3CO* + CH*, in the dose and purge of H2. Its barrier on the bare face is 1.09 eV. Made ten times faster both ways, it raises the growth a few cycles later from 0.026 to 0.67, the most of 23 tried that pile up no residue. Over the last 20 of 200 more cycles the mean growth is 0.24 with that haste, and 0.025 without."}}, "RPBE": {"outcomes": {"50 to 75 °C": "no growth of Ir, with solid C favoured", "100 to 125 °C": "etching", "150 to 175 °C": "self-limited growth", "200 to 650 °C": "etching"}, "°C": [100, 150, 200, 250, 300, 350, 400], "Ir in a cycle": [-0.6, 0.5, -3.4, -430, -4600, -12000, -23000], "Ir from the precursor alone, with no sink for its carbon": [0, 0, 0, 0, 0, 0, 0], "Ir from the precursor alone, if its residues can form solids, and its carbon graphite, with no barrier": [0, 0, 2.6, 7.0, 36, 780, 11000], "still_changing_in_the_last_cycle": "50 °C", "C left in broken ligands by its first dose": [8.7, 14, 15, 12, 11, 11, 11], "at_75_°C_where_the_cycles_give_no_growth": {"left_on_each_nm2": {"O2*": 8.8, "H*": 5.5, "CH3C(CH)O*": 4.6, "CO*": 0.71}, "most_limiting_step": "CH3C(CH)OH* + H* → CH3C(CH2)OH*, in the dose and purge of H2. Its barrier on the bare face is 0.69 eV. Made ten times faster both ways, it raises the growth a few cycles later from 0.023 to 0.24, the most of 17 tried that pile up no residue. Over the last 20 of 200 more cycles the mean growth is 0.18 with that haste, and 0.023 without."}}, "rev-vdW-DF2, if every adsorbate crowds every other": {"50 to 75 °C": "no growth of Ir, with solid IrO2 favoured", "100 to 150 °C": "no growth of Ir, with solid C favoured", "175 to 200 °C": "self-limited growth, with solid C favoured", "225 to 375 °C": "self-limited growth", "400 to 650 °C": "etching"}}, "one_simulated_cycle": {"about": "Cycle 3 of rev-vdW-DF2's simulation at 275 °C, on each nm². Only the largest amounts are given.", "doses": [{"dose": "Ir(acac)(CO)2", "gases_given_off_less_taken_up": {"CO(g)": 15, "H2(g)": 10, "Ir(acac)(CO)2(g)": -4.2, "CH3CHO(g)": 0.6, "CH2CO(g)": 0.35, "C2H2(g)": 0.21}, "left_after_its_purge": {"C2*": 3.7, "CH3C(CH)O*": 1.1, "CHC*": 0.76, "H*": 0.7}}, {"dose": "O2", "gases_given_off_less_taken_up": {"O2(g)": -19, "CO2(g)": 12, "H2O(g)": 2.8, "H2(g)": 0.077, "CO(g)": 0.016}, "left_after_its_purge": {"IrO3*": 3.0, "O*": 1.4, "IrO2*": 0.67}}, {"dose": "H2", "gases_given_off_less_taken_up": {"H2(g)": -12, "H2O(g)": 12}, "left_after_its_purge": {"H*": 0.15}}]}, "simulated_window_up_to_400_°C": {"rev-vdW-DF2": "150 to 375 °C", "r²SCAN+rVV10": "125 to 400 °C", "optB88-vdW": "175 to 275 °C", "RPBE": "150 to 175 °C", "agreement": "All have one, and share 175 °C.", "rev-vdW-DF2, if every adsorbate crowds every other": "225 to 375 °C", "what the precursor's own deposition leaves of each window if its carbon can also become graphite with no barrier": {"rev-vdW-DF2": "150 to 175 °C", "r²SCAN+rVV10": "125 to 200 °C", "optB88-vdW": "175 to 200 °C", "RPBE": "150 to 175 °C"}, "caveat": "Within rev-vdW-DF2's window, a long dose of the precursor by itself favours solid C. It might go on decomposing on that solid, which the model can't show, so a real window may end far lower.", "solids_within_a_cycle": "At 275 °C rev-vdW-DF2 favours solid C after Ir(acac)(CO)2, by 1.14 eV an atom; and IrO2 after O2, by 0.44 eV an atom. The model keeps such atoms on top, for another dose to remove, so a real film may be less pure, or that solid."}}